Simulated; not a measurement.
{"formula": "Ba11Sb10", "space_group": "Immm", "property": "band gap", "method": {"name": "HSE06, without phonons or spin–orbit coupling", "program": "dft", "known_error": "In our tests on 27 semiconductors to which it gave under 1 eV, HSE06 missed the measured gap by 0.2 eV on average."}, "notes": ["HSE06's band edges were sought on its k-mesh, at points where the ground state's bands lie at or near their edges, and where its own levels pointed to a narrower gap. So a place that symmetry doesn't fix is usually taken from those bands, and is only rough.", "Coordinates of k are in the reciprocal axes of the conventional cell."], "caution": "Some of these results are doubtful; see the notes after them.", "structure": {"cell": {"a": 12.705, "b": 13.221, "c": 19.621}, "sites": [["Ba", "4i", 0, 0, 0.3513], ["Ba", "8l", 0, 0.2523, 0.1863], ["Ba", "8l", 0, 0.3225, 0.3892], ["Ba", "8m", 0.2499, 0, 0.196], ["Ba", "8m", 0.3269, 0, 0.4009], ["Ba", "8n", 0.1745, 0.1642, 0], ["Sb", "4e", 0.3861, 0, 0], ["Sb", "4g", 0, 0.348, 0], ["Sb", "4i", 0, 0, 0.1142], ["Sb", "4j", 0.5, 0, 0.2557], ["Sb", "8n", 0.3908, 0.3696, 0], ["Sb", "16o", 0.2142, 0.2111, 0.3152]], "relaxed_in": "r²SCAN+rVV10", "starting_structure": "a measured one from the Crystallography Open Database"}, "values": {"band_gap_eV": 0.05, "gap_type": "indirect", "valence_top_at": "zone-boundary point k = (0, 0, 1)", "conduction_bottom_at": "zone-boundary point k = (0.5, 0.5, 0)", "least_direct_gap_eV": 0.5, "least_direct_gap_at": "near k = (0, 0.22, 1)", "band_gap_with_spin_orbit_eV": null}, "ground_state": {"method": "r²SCAN+rVV10", "program": "dft", "energy_above_hull_meV_per_atom": 0, "band_gap_eV": 0.0, "band_gap_with_spin_orbit_eV": 0.0, "magnetic_order": "none"}, "notes_on_the_results": {"notes": ["HSE06 with spin–orbit coupling gave no result. By the plan of the DFT code, the quick way to the hybrid's levels with spin–orbit coupling needs more memory than this cell's run had here, and no run with more gave a result. Another build or program may need far less.", "Spin–orbit coupling, which is left out, may narrow this gap, or close or invert one so narrow.", "The remaining notes are on the crystal's structure and ground state.", "The ground state's bands, in r²SCAN+rVV10, touch or overlap only slightly, and that functional can close a real gap."]}, "run_times": {"this_property": ["HSE06 single point with band energies, 6 runs (42 atoms): from 59 s (4 k-points, bands at 4 k-points) to 3.0 min (4 k-points, bands at 14 k-points) on 32 vCPUs (AMD EPYC), summing to 14 min.", "The DFT code, check of an input that wasn't run, unfinished: 52 s on 32 vCPUs (AMD EPYC).", "Together these used 7.9 vCPU-hours."]}}